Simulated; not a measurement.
{"formula": "LiSrGdS3", "space_group": "C2/m", "property": "band gap", "method": {"name": "HSE06, without phonons or spin–orbit coupling", "program": "dft", "known_error": "In our tests on 150 semiconductors to which it gave 1 to 4 eV, HSE06 missed the measured gap by 0.3 eV on average, and was up to about 1 eV too narrow in ionic ones."}, "notes": ["HSE06 with spin–orbit coupling isn't set up here for magnets.", "Coordinates of k are in the reciprocal axes of the conventional cell.", "The remaining notes are on the crystal's structure and ground state.", "r²SCAN can choose the wrong magnetic order, or give one to a crystal that really has none."], "structure": {"cell": {"a": 17.068, "b": 3.995, "c": 8.344, "beta": 104.28}, "sites": [["Li", "4i", -0.0003, 0, 0.7006], ["Sr", "4i", 0.3667, 0, 0.9348], ["Gd", "4i", 0.3344, 0, 0.4103], ["S", "2a", 0, 0, 0], ["S", "2d", 0, 0.5, 0.5], ["S", "4i", 0.1669, 0, 0.3581], ["S", "4i", 0.1751, 0, 0.8175]], "relaxed_in": "r²SCAN", "starting_structure": "a calculated one from the Open Quantum Materials Database"}, "values": {"band_gap_eV": 2.55, "gap_type": "indirect", "valence_top_at": "zone-boundary point k = (1, 0, −0.5)", "conduction_bottom_at": "zone-boundary point k = (1, 0, 0)", "least_direct_gap_eV": 2.74, "least_direct_gap_at": "zone-boundary point k = (1, 0, 0)", "band_gap_with_spin_orbit_eV": null}, "ground_state": {"method": "r²SCAN", "program": "dft", "energy_above_hull_meV_per_atom": 0, "band_gap_eV": 2.02, "magnetic_order": "antiferromagnetic"}, "run_times": {"this_property": ["HSE06 single point with band energies (12 atoms, 36 k-points, bands at 3 k-points, spin-polarised): 33 s on 16 vCPUs (AMD EPYC)."]}}